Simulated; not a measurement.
{"formula": "SrCr2O4", "space_group": "P2_1/m", "property": "effective masses", "method": {"name": "r²SCAN+U without spin–orbit coupling or phonons, as the bare bands' conductivity masses, averaged over each edge's carriers at 300 K", "program": "The DFT code and BoltzTraP2 26.3.1"}, "notes": ["A carrier's mass is the harmonic mean over directions.", "The distance to the next band is the least at one k-point, among the states within 0.1 eV of the edge.", "The moments are held in their order, which a real crystal may have lost at 300 K. Another order, even of nearly the same energy, can halve or double a heavy mass.", "Values are capped at 50 mₑ. A heavier mass is only rough, and the interpolation's noise can make it far too light.", "These masses can depend strongly on the U, and with the same U two codes differed by a quarter in one of our tests. Real carriers in such a crystal may hop as small polarons, which are left out.", "Coordinates of k are in the reciprocal axes of the conventional cell.", "The remaining notes are on the crystal's structure and ground state.", "In our tests on oxides, the gap in r²SCAN with a U missed measured ones by 0.5 eV on average, and was about as often too wide as too narrow.", "r²SCAN+U can choose the wrong magnetic order, or give one to a crystal that really has none."], "caution": "Some of these results are doubtful; see the notes after them.", "structure": {"cell": {"a": 5.809, "b": 3.977, "c": 7.446, "beta": 101.38}, "sites": [["Sr", "2e", 0.2305, 0.25, 0.4267], ["Cr", "2e", 0.348, 0.25, 0.8765], ["Cr", "2e", 0.8457, 0.25, 0.8898], ["O", "2e", 0.0414, 0.25, 0.6984], ["O", "2e", 0.1478, 0.25, 0.0731], ["O", "2e", 0.5585, 0.25, 0.6967], ["O", "2e", 0.6421, 0.25, 0.074]], "relaxed_in": "r²SCAN+U (U = 1 eV on Cr)", "starting_structure": "a calculated one from the Open Quantum Materials Database"}, "values": {"electron_mass_mₑ": 1.1, "electron_masses_by_direction_mₑ": {"along b": 0.38, "along a": 5.9, "normal to the ab plane": "over 50"}, "electron_density_of_states_mass_mₑ": 3.0, "effective_density_of_conduction_states_at_300_K_per_cm3": 1.3e+20, "conduction_bottom_at": "Γ", "distance_to_the_next_conduction_band_of_its_spin_eV": 0.12, "hole_mass_mₑ": 4.5, "hole_masses_by_direction_mₑ": {"along b": 2.5, "along a": 4.1, "normal to the ab plane": 48}, "hole_density_of_states_mass_mₑ": 5.3, "effective_density_of_valence_states_at_300_K_per_cm3": 3.1e+20, "valence_top_at": "zone-boundary point k = (0.5, 0.5, −0.5)", "distance_to_the_next_valence_band_of_its_spin_eV": 0.06}, "ground_state": {"method": "r²SCAN+U", "program": "dft", "energy_above_hull_meV_per_atom": 12, "magnetic_order": "antiferromagnetic"}, "notes_on_the_results": {"notes": ["Electrons, whose edge lies at Γ: 0.38 mₑ along b, 5.91 along a and 67 normal to the ab plane, with a harmonic mean of 1.08. Their density-of-states mass, with all bands and valleys, is 3.00 mₑ. At the edge's own wavevector, the next band of its spin lies 0.14 eV higher. Among the states within 0.1 eV of the edge, that vertical distance falls to about 0.12 eV.", "The remaining notes are on the crystal's structure and ground state.", "The crystal lies 12 meV per atom above another structure of this formula, a measured one (COD 2002205) in space group Pmmn."], "on_the_method": {"known_error": "We have no test on magnets or on bands as narrow as its holes', whose masses depend strongly on the functional and the U, and whose real carriers often hop as small polarons."}}, "run_times": {"this_property": ["r²SCAN+U single point with band energies, 5 runs (14 atoms, 240 k-points, spin-polarised): from 24 s (bands at 88 k-points) to 48 s (bands at 320 k-points) on 16 vCPUs (AMD EPYC), summing to 3.5 min.", "BoltzTraP2, band interpolation and Boltzmann transport (14 atoms, 14 bands, 595 irreducible k-points): 8 s on 4 vCPUs (AMD EPYC).", "Together these used 56 vCPU-minutes."]}}